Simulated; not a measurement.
{"material": "amorphous Zr₆₅Cu₃₅", "nominal_atomic_percent": {"Cu": 35.0, "Zr": 65.0}, "how_its_cells_were_made": "The learned potential PET-MAD-S 1.6 cooled 6 melts of about 99 atoms (starting temperature 1800 to 2100 K) at 14 to 16 K/ps, with its pressure corrected to DFT's, to 45% of their starting temperature, and then to 300 K in a few ps. VASP, in r²SCAN at one k-point, without spin, then relaxed each glass's atoms and volume at 0 K. So fast a quench leaves more disorder than a real glass has, and the composition may really crystallise or unmix.", "cells": 5, "density": {"method": "The volume that VASP's r²SCAN gave after the learned potential's quench.", "known_error": "Against 31 measured amorphous metals it was 3% high on average, and its root-mean-square error in a change was 9%.", "g_per_cm3": 7.07}, "resistivity": {"method": "Calculated by the Kubo–Greenwood formula, in r²SCAN without spin, by our plane-wave PAW DFT code, at 500 eV on a shifted 3×3×3 mesh. The formula's delta function is broadened to a half-width of 0.1 eV at 1/e of its height. The cells' conductivities are averaged over the axes and then over the cells. The structure is VASP's relaxed one, with no thermal motion, so the temperature enters only by the Fermi function. Spin–orbit coupling, localisation beyond the cell, and a real sample's impurities, voids and surfaces are left out.", "known_error": "It narrowly missed our bar on 93 measured amorphous metals with under 40% of Mn, Fe and Co. It was about 10% low on average, and the root-mean-square error of the logarithm was 26% (32% among films), against 53% for one constant. By a split made afterwards, the 71 that are based on transition metals give 21% against 28%, with 83% of clearly different pairs in the right order, where our bar is 85%. All ten that measure over 300 µΩ cm came out at 0.4 to 0.7 of that. Only one of the 93 held nitrogen, and none was a boride or phosphide of an early transition metal.", "numerical_tests": "In tests on other cells, a 4×4×4 mesh moved seven resistivities by −2 to +7%. In PBEsol, 200 atoms moved three glasses' by about 1%, and raised a better conductor's by 19%. Our own sum on VASP's matrix elements agreed within 3% in three cells, in r²SCAN and PBEsol.", "cautions": ["Some of these results are doubtful; see the notes after them."], "at_300_k_microohm_cm": 157.0, "its_standard_error_over_the_cells": 2.0, "by_cell_microohm_cm": {"1": 151.0, "2": 162.0, "3": 158.0, "4": 161.0, "5": 154.0}, "at_other_broadenings_microohm_cm": {"0.05 eV": 164.0, "0.2 eV": 153.0, "0.4 eV": 149.0}, "notes_on_the_results": {"cautions": ["In cells 2 and 4, the program found no broadening at which the conductivity is level at 300 K.", "Among the checked alloys that were calculated at 100 to 200 µΩ cm, one constant did as well as this method (22%), so a small difference from another such alloy may not be real."]}}, "thermal_conductivity": {"method": "The electrons' part is from the same Kubo–Greenwood sums, in r²SCAN without spin, by our plane-wave PAW DFT code. The vibrations' part is by the harmonic theory of Allen and Feldman, in r²SCAN without spin, by our plane-wave PAW DFT code. That relaxed the atoms of cells 1 and 2 again, and found the force constants by perturbation theory, at 500 eV and Γ with the levels smeared by 0.2 eV. They were interpolated to 4×4×4 wavevectors, and the theory's delta function was given a standard deviation of 0.47 meV. The structure is frozen at every temperature. Anharmonicity and the long free paths of sound waves are left out.", "known_error": "It failed our check on 17 totals from laboratories, with a root-mean-square error of the logarithm of 44%, against 42% for a guess from one resistivity for all. Without one paper's three Fe–Sn films, whose values are indirect, those are 27 and 39%. By a split made afterwards, the seven non-magnetic ones, all bulk glasses of Zr or Pd, give 9 and 15%, but are too few to judge by. The electrons' part has the resistivity's error. In five non-magnetic glasses the vibrations' part was 0.4 to 0.8 of what the measured total leaves after the Wiedemann–Franz law. Only room temperature was compared.", "cautions": ["Some of these results are doubtful; see the notes after them."], "total_at_300_k_w_per_m_k": 5.28, "electrons_part_at_300_k_w_per_m_k": 4.65, "their_lorenz_number_v2_per_k2": 2.44e-08, "vibrations_part_at_300_k_w_per_m_k": 0.63, "total_by_temperature_w_per_m_k": {"100 K": 2.07, "150 K": 2.91, "200 K": 3.71, "250 K": 4.5, "300 K": 5.28, "400 K": 6.86, "500 K": 8.46, "600 K": 10.1}, "notes_on_the_results": {"cautions": ["In cells 1 and 2, some interpolated modes away from Γ are imaginary, and are left out."]}}, "thermopower": {"method": "The same Kubo–Greenwood sums, in r²SCAN without spin, by our plane-wave PAW DFT code.", "known_error": "It isn't converged in the mesh or the broadening, and halving or doubling that flipped its sign in about a third of 270 alloys. In three papers' nine glasses, eight of them based on Ca or Ga, its sign was right, and its root-mean-square error was 4 µV/K, against 6 for guessing zero. It didn't follow their changes with composition.", "at_300_k_microvolt_per_k": 3.0, "its_standard_error_over_the_cells": 0.8, "at_other_broadenings_microvolt_per_k": {"0.05 eV": 3.5, "0.2 eV": 2.5}}, "density_of_states": {"method": "Our sums over the same levels, in r²SCAN without spin, by our plane-wave PAW DFT code, each broadened by exp(−x²/s²) with s = 0.15 eV, and counting both spins.", "known_error": "It wasn't checked against measurements. A measured Sommerfeld coefficient is larger than the bare one, by the electrons' coupling to vibrations and spins.", "at_the_fermi_level_per_ev_and_atom": 0.94, "bare_sommerfeld_coefficient_mj_per_k2_and_mole_of_atoms": 2.2, "by_depth_below_the_fermi_level_per_ev_and_atom": {"0.5 eV": 1.09, "1 eV": 1.03, "1.5 eV": 0.79, "2 eV": 0.7, "2.5 eV": 0.69, "3 eV": 1.75, "3.5 eV": 2.6, "4 eV": 2.36, "4.5 eV": 0.7, "5 eV": 0.25, "5.5 eV": 0.16, "6 eV": 0.11, "6.5 eV": 0.09, "7 eV": 0.06, "7.5 eV": 0.0, "8 eV": 0.0}}, "thermodynamics": {"method": "Our harmonic sums over the modes of cells 1 and 2, in r²SCAN without spin, by our plane-wave PAW DFT code, at constant volume and with no part for electrons or spins.", "known_error": "They weren't checked against measurements. They leave out anharmonicity, expansion, the glass transition and the configurational entropy.", "heat_capacity_j_per_g_k": {"100 K": 0.219, "150 K": 0.261, "200 K": 0.279, "250 K": 0.288, "300 K": 0.293, "400 K": 0.298, "500 K": 0.301, "600 K": 0.302}, "vibrational_entropy_at_300_k_j_per_k_and_mole_of_atoms": 38.4, "zero_point_energy_mev_per_atom": 25.5}, "notes_on_the_results": {"remarks": ["One melt gave no relaxation. The relaxation stalled."]}, "run_times": ["r²SCAN ground state and Kubo–Greenwood sums in our DFT code, 5 runs (97 to 102 atoms): 361 to 416 s each on 16 vCPUs (AMD EPYC).", "r²SCAN relaxation, perturbation theory and Allen–Feldman sums in our DFT code, 2 runs (97 to 98 atoms): 949 to 3,431 s each on 16 vCPUs (AMD EPYC)."]}